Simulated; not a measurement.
{"series": "Ions by the loss of Cl from MHCl, in the gas", "what_changes": "the central atom, M", "about": "These values are gathered from the members' own records, and the series may have further members that aren't given here. A pair of members is compared in the methods that have both. The methods disagree on it if two put it in opposite orders, each by more than any stated margin, and it's otherwise too close to tell if one is within that margin. Signs are counted likewise. A percentage is null where the mean size is within the margin. Agreement between methods doesn't show that they're right.", "quantities": [{"quantity": "the threshold at 0 K of dissociative attachment, with the electron on what is lost, in eV", "methods_and_checks": ["A threshold is the least energy that an electron has to bring for the parts at rest, with no barrier or resonance calculated, and a negative one means that the step gives out energy. Single points in PySCF, in a triple-zeta basis with diffuse functions (quadruple zeta for CCSD(T)), on ωB97X-D3(BJ) structures, with a shared spin–orbit shift and, unless the value is vertical, zero-point energy. A member may never have been made. Each ion has the lowest form that any start reached. Other isomers weren't searched for, and may lie lower. Thresholds of attachment aren't checked against measurements."], "members": [{"member": "e⁻ + MgHCl → MgH + Cl⁻", "ωB97M-V": 1.36, "PBE0-D3(BJ)": 1.22, "r²SCAN-D4": 1.25, "B2GP-PLYP-D3(BJ)": 1.32, "CCSD(T)": 1.37}, {"member": "e⁻ + TiHCl → TiH + Cl⁻", "ωB97M-V": 1.32, "PBE0-D3(BJ)": 1.27, "r²SCAN-D4": 1.28, "B2GP-PLYP-D3(BJ)": 1.41, "CCSD(T)": 1.48}, {"member": "e⁻ + ZrHCl → ZrH + Cl⁻", "note": "The doublet of ZrH lies too close to its quartet to be sure of its spin.", "ωB97M-V": 1.68, "PBE0-D3(BJ)": 1.63, "r²SCAN-D4": 1.59, "B2GP-PLYP-D3(BJ)": 1.81, "CCSD(T)": 1.78}, {"member": "e⁻ + HfHCl → HfH + Cl⁻", "note": "In ωB97M-V, HfHCl is a mixture of spins (⟨S²⟩ is 0.26, against 0.00 for a pure singlet), and no energy is corrected for that.", "ωB97M-V": 1.61, "PBE0-D3(BJ)": 1.73, "r²SCAN-D4": 1.75, "B2GP-PLYP-D3(BJ)": 1.7, "CCSD(T)": 1.6}, {"member": "e⁻ + TaHCl → TaH + Cl⁻", "note": "The methods disagree on the spin of TaH: the quintet is lower in PBE0-D3(BJ) and r²SCAN-D4, by up to 0.21 eV. The relaxed TaH is taken as the triplet in every method. The spin–orbit shift, which is only rough for a transition metal's ions, is 0.32 eV for this value. Its own record has more doubts.", "ωB97M-V": 1.13, "PBE0-D3(BJ)": 1.5, "r²SCAN-D4": 1.41, "B2GP-PLYP-D3(BJ)": 1.31, "CCSD(T)": 1.19}, {"member": "e⁻ + MoHCl → MoH + Cl⁻", "ωB97M-V": 0.37, "PBE0-D3(BJ)": 0.33, "r²SCAN-D4": 0.34, "B2GP-PLYP-D3(BJ)": 0.41, "CCSD(T)": 0.33}, {"member": "e⁻ + WHCl → WH + Cl⁻", "ωB97M-V": 0.86, "PBE0-D3(BJ)": 0.8, "r²SCAN-D4": 0.83, "B2GP-PLYP-D3(BJ)": 0.93, "CCSD(T)": 0.78}, {"member": "e⁻ + RuHCl → RuH + Cl⁻", "note": "The methods disagree on the spin of RuHCl: the triplet is lower in ωB97M-V, by up to 0.05 eV. The relaxed RuHCl is taken as the quintet in every method.", "ωB97M-V": -0.13, "PBE0-D3(BJ)": -0.03, "r²SCAN-D4": 0.06, "B2GP-PLYP-D3(BJ)": -0.07, "CCSD(T)": 0.01}, {"member": "e⁻ + CoHCl → CoH + Cl⁻", "note": "In the reference determinant of CCSD(T), CoH is a mixture of spins (⟨S²⟩ is 2.36, against 2.00 for a pure triplet), which makes CCSD(T) and B2GP-PLYP-D3(BJ) less sure. In B2GP-PLYP-D3(BJ), CoH slid away from the electronic state that it started in.", "ωB97M-V": 0.34, "PBE0-D3(BJ)": 0.51, "r²SCAN-D4": 0.39, "B2GP-PLYP-D3(BJ)": 0.95, "CCSD(T)": 0.58}, {"member": "e⁻ + RhHCl → RhH + Cl⁻", "ωB97M-V": -0.38, "PBE0-D3(BJ)": -0.35, "r²SCAN-D4": -0.27, "B2GP-PLYP-D3(BJ)": -0.35, "CCSD(T)": -0.34}, {"member": "e⁻ + IrHCl → IrH + Cl⁻", "ωB97M-V": -0.18, "PBE0-D3(BJ)": -0.14, "r²SCAN-D4": -0.09, "B2GP-PLYP-D3(BJ)": -0.18, "CCSD(T)": -0.2}, {"member": "e⁻ + NiHCl → NiH + Cl⁻", "note": "In the reference determinant of B2GP-PLYP-D3(BJ), NiH is a mixture of spins (⟨S²⟩ is 1.41, against 0.75 for a pure doublet), which makes B2GP-PLYP-D3(BJ) less sure.", "ωB97M-V": -0.2, "PBE0-D3(BJ)": -0.04, "r²SCAN-D4": 0.13, "B2GP-PLYP-D3(BJ)": 0.26, "CCSD(T)": -0.15}, {"member": "e⁻ + CuHCl → CuH + Cl⁻", "ωB97M-V": -1.08, "PBE0-D3(BJ)": -0.97, "r²SCAN-D4": -0.9, "B2GP-PLYP-D3(BJ)": -1.62, "CCSD(T)": -1.14}, {"member": "e⁻ + ZnHCl → ZnH + Cl⁻", "ωB97M-V": 1.06, "PBE0-D3(BJ)": 1.03, "r²SCAN-D4": 1.03, "B2GP-PLYP-D3(BJ)": 1.06, "CCSD(T)": 1.18}, {"member": "e⁻ + BHCl → BH + Cl⁻", "ωB97M-V": 0.81, "PBE0-D3(BJ)": 1.26, "r²SCAN-D4": 1.4, "B2GP-PLYP-D3(BJ)": 0.99, "CCSD(T)": 0.76}, {"member": "e⁻ + AlHCl → AlH + Cl⁻", "ωB97M-V": -0.06, "PBE0-D3(BJ)": 0.25, "r²SCAN-D4": 0.42, "B2GP-PLYP-D3(BJ)": 0.15, "CCSD(T)": 0.07}, {"member": "e⁻ + GaHCl → GaH + Cl⁻", "ωB97M-V": -0.71, "PBE0-D3(BJ)": -0.51, "r²SCAN-D4": -0.39, "B2GP-PLYP-D3(BJ)": -0.58, "CCSD(T)": -0.68}, {"member": "e⁻ + InHCl → InH + Cl⁻", "ωB97M-V": -0.87, "PBE0-D3(BJ)": -0.74, "r²SCAN-D4": -0.64, "B2GP-PLYP-D3(BJ)": -0.85, "CCSD(T)": -0.91}, {"member": "e⁻ + CHCl → CH + Cl⁻", "note": "The methods disagree on the spin of CHCl: the triplet is lower in PBE0-D3(BJ), by up to 0.04 eV. The relaxed CHCl is taken as the singlet in every method. In the reference determinant of CCSD(T), CHCl is a mixture of spins (⟨S²⟩ is 0.42, against 0.00 for a pure singlet), which makes CCSD(T) less sure.", "ωB97M-V": 0.51, "PBE0-D3(BJ)": 0.6, "r²SCAN-D4": 0.75, "B2GP-PLYP-D3(BJ)": 0.41, "CCSD(T)": 0.42}, {"member": "e⁻ + SiHCl → SiH + Cl⁻", "ωB97M-V": 0.92, "PBE0-D3(BJ)": 0.87, "r²SCAN-D4": 0.84, "B2GP-PLYP-D3(BJ)": 0.84, "CCSD(T)": 0.86}, {"member": "e⁻ + GeHCl → GeH + Cl⁻", "ωB97M-V": 0.45, "PBE0-D3(BJ)": 0.52, "r²SCAN-D4": 0.5, "B2GP-PLYP-D3(BJ)": 0.49, "CCSD(T)": 0.45}, {"member": "e⁻ + SnHCl → SnH + Cl⁻", "ωB97M-V": 0.26, "PBE0-D3(BJ)": 0.32, "r²SCAN-D4": 0.31, "B2GP-PLYP-D3(BJ)": 0.32, "CCSD(T)": 0.28}, {"member": "e⁻ + NHCl → NH + Cl⁻", "ωB97M-V": -0.9, "PBE0-D3(BJ)": -0.77, "r²SCAN-D4": -0.8, "B2GP-PLYP-D3(BJ)": -0.99, "CCSD(T)": -0.95}, {"member": "e⁻ + PHCl → PH + Cl⁻", "ωB97M-V": -0.18, "PBE0-D3(BJ)": -0.14, "r²SCAN-D4": -0.19, "B2GP-PLYP-D3(BJ)": -0.27, "CCSD(T)": -0.3}, {"member": "e⁻ + SbHCl → SbH + Cl⁻", "ωB97M-V": -0.43, "PBE0-D3(BJ)": -0.35, "r²SCAN-D4": -0.4, "B2GP-PLYP-D3(BJ)": -0.42, "CCSD(T)": -0.47}, {"member": "e⁻ + HOCl → OH + Cl⁻", "ωB97M-V": -1.21, "PBE0-D3(BJ)": -1.21, "r²SCAN-D4": -1.29, "B2GP-PLYP-D3(BJ)": -1.31, "CCSD(T)": -1.22}, {"member": "e⁻ + SeHCl → SeH + Cl⁻", "ωB97M-V": -1.09, "PBE0-D3(BJ)": -0.97, "r²SCAN-D4": -1.04, "B2GP-PLYP-D3(BJ)": -1.1, "CCSD(T)": -1.07}, {"member": "e⁻ + TeHCl → TeH + Cl⁻", "ωB97M-V": -1.12, "PBE0-D3(BJ)": -1.01, "r²SCAN-D4": -1.08, "B2GP-PLYP-D3(BJ)": -1.11, "CCSD(T)": -1.08}], "agreement": {"margin": 0.05, "all methods": {"on_each_member's_sign": {"agree": 25, "disagree": 3}, "on_each_pair's_order": {"agree": 339, "disagree": 19, "too_close_to_tell": 20}}, "PBE0-D3(BJ) against ωB97M-V": {"on_each_member's_sign": {"agree": 25, "disagree": 1, "too_close_to_tell": 2}, "on_each_pair's_order": {"agree": 355, "disagree": 5, "too_close_to_tell": 18}, "mean_difference": 0.0882, "mean_absolute_difference_as_percent_of_the_mean_size": 15.6, "mean_absolute_difference_in_changes_between_members_as_percent_of_their_mean_size": 13.8}, "r²SCAN-D4 against ωB97M-V": {"on_each_member's_sign": {"agree": 25, "disagree": 3}, "on_each_pair's_order": {"agree": 350, "disagree": 10, "too_close_to_tell": 18}, "mean_difference": 0.109, "mean_absolute_difference_as_percent_of_the_mean_size": 19.1, "mean_absolute_difference_in_changes_between_members_as_percent_of_their_mean_size": 18.4}, "B2GP-PLYP-D3(BJ) against ωB97M-V": {"on_each_member's_sign": {"agree": 26, "disagree": 2}, "on_each_pair's_order": {"agree": 352, "disagree": 9, "too_close_to_tell": 17}, "mean_difference": 0.0489, "mean_absolute_difference_as_percent_of_the_mean_size": 16.4, "mean_absolute_difference_in_changes_between_members_as_percent_of_their_mean_size": 18.4}, "CCSD(T) against ωB97M-V": {"on_each_member's_sign": {"agree": 26, "disagree": 1, "too_close_to_tell": 1}, "on_each_pair's_order": {"agree": 359, "disagree": 2, "too_close_to_tell": 17}, "mean_difference": 0.0175, "mean_absolute_difference_as_percent_of_the_mean_size": 8.6, "mean_absolute_difference_in_changes_between_members_as_percent_of_their_mean_size": 9.1}}}, {"quantity": "the threshold at 0 K of dissociative ionisation, in eV", "methods_and_checks": ["A threshold is the least energy that an electron has to bring for the parts at rest, with no barrier or resonance calculated, and a negative one means that the step gives out energy. Single points in PySCF, in a triple-zeta basis with diffuse functions (quadruple zeta for CCSD(T)), on ωB97X-D3(BJ) structures, with a shared spin–orbit shift and, unless the value is vertical, zero-point energy. A member may never have been made. Each ion has the lowest form that any start reached. Other isomers weren't searched for, and may lie lower. The check that follows covers only the members that are marked as within it. On 16 measured thresholds of dissociative ionisation (of halomethanes, three hydrides and three carbonyls), ωB97M-V is off by a mean of 0.25 eV (2.1%), which passes the limit of 3% that was set beforehand, as do its trends."], "members": [{"member": "e⁻ + MgHCl → MgH⁺ + Cl + 2 e⁻", "ωB97M-V": 11.8, "PBE0-D3(BJ)": 11.81, "r²SCAN-D4": 11.91, "B2GP-PLYP-D3(BJ)": 11.8, "CCSD(T)": 11.81}, {"member": "e⁻ + TiHCl → TiH⁺ + Cl + 2 e⁻", "ωB97M-V": 11.4, "PBE0-D3(BJ)": 11.49, "r²SCAN-D4": 11.7, "B2GP-PLYP-D3(BJ)": 11.45, "CCSD(T)": 11.57}, {"member": "e⁻ + ZrHCl → ZrH⁺ + Cl + 2 e⁻", "ωB97M-V": 11.69, "PBE0-D3(BJ)": 11.81, "r²SCAN-D4": 11.97, "B2GP-PLYP-D3(BJ)": 11.82, "CCSD(T)": 11.86}, {"member": "e⁻ + HfHCl → HfH⁺ + Cl + 2 e⁻", "note": "In ωB97M-V, HfHCl is a mixture of spins (⟨S²⟩ is 0.26, against 0.00 for a pure singlet), and no energy is corrected for that. In ωB97M-V, HfH⁺ is a mixture of spins (⟨S²⟩ is 0.50, against 0.00 for a pure singlet), and no energy is corrected for that.", "ωB97M-V": 11.97, "PBE0-D3(BJ)": 12.0, "r²SCAN-D4": 12.1, "B2GP-PLYP-D3(BJ)": 11.96, "CCSD(T)": 11.98}, {"member": "e⁻ + TaHCl → TaH⁺ + Cl + 2 e⁻", "note": "The doublet of TaHCl lies too close to its quartet to be sure of its spin.", "ωB97M-V": 12.05, "PBE0-D3(BJ)": 12.12, "r²SCAN-D4": 12.2, "B2GP-PLYP-D3(BJ)": 12.04, "CCSD(T)": 12.04}, {"member": "e⁻ + MoHCl → MoH⁺ + Cl + 2 e⁻", "ωB97M-V": 11.44, "PBE0-D3(BJ)": 11.56, "r²SCAN-D4": 11.82, "B2GP-PLYP-D3(BJ)": 11.48, "CCSD(T)": 11.5}, {"member": "e⁻ + WHCl → WH⁺ + Cl + 2 e⁻", "ωB97M-V": 12.36, "PBE0-D3(BJ)": 12.44, "r²SCAN-D4": 12.61, "B2GP-PLYP-D3(BJ)": 12.34, "CCSD(T)": 12.28}, {"member": "e⁻ + RuHCl → RuH⁺ + Cl + 2 e⁻", "note": "The methods disagree on the spin of RuHCl: the triplet is lower in ωB97M-V, by up to 0.05 eV. The relaxed RuHCl is taken as the quintet in every method. The methods disagree on the spin of RuH⁺: the triplet is lower in ωB97M-V, by up to 0.20 eV. The relaxed RuH⁺ is taken as the quintet in every method.", "ωB97M-V": 11.68, "PBE0-D3(BJ)": 11.76, "r²SCAN-D4": 11.96, "B2GP-PLYP-D3(BJ)": 11.63, "CCSD(T)": 11.69}, {"member": "e⁻ + CoHCl → CoH⁺ + Cl + 2 e⁻", "ωB97M-V": 12.0, "PBE0-D3(BJ)": 11.99, "r²SCAN-D4": 12.15, "B2GP-PLYP-D3(BJ)": 11.96, "CCSD(T)": 12.01}, {"member": "e⁻ + RhHCl → RhH⁺ + Cl + 2 e⁻", "ωB97M-V": 11.47, "PBE0-D3(BJ)": 11.7, "r²SCAN-D4": 11.99, "B2GP-PLYP-D3(BJ)": 11.63, "CCSD(T)": 11.57}, {"member": "e⁻ + IrHCl → IrH⁺ + Cl + 2 e⁻", "ωB97M-V": 12.22, "PBE0-D3(BJ)": 12.19, "r²SCAN-D4": 12.31, "B2GP-PLYP-D3(BJ)": 12.15, "CCSD(T)": 12.06}, {"member": "e⁻ + NiHCl → NiH⁺ + Cl + 2 e⁻", "ωB97M-V": 11.96, "PBE0-D3(BJ)": 11.97, "r²SCAN-D4": 12.24, "B2GP-PLYP-D3(BJ)": 11.91, "CCSD(T)": 11.97}, {"member": "e⁻ + CuHCl → CuH⁺ + Cl + 2 e⁻", "ωB97M-V": 11.88, "PBE0-D3(BJ)": 11.92, "r²SCAN-D4": 12.13, "B2GP-PLYP-D3(BJ)": 11.88, "CCSD(T)": 11.87}, {"member": "e⁻ + ZnHCl → ZnH⁺ + Cl + 2 e⁻", "ωB97M-V": 12.47, "PBE0-D3(BJ)": 12.49, "r²SCAN-D4": 12.71, "B2GP-PLYP-D3(BJ)": 12.44, "CCSD(T)": 12.51}, {"member": "e⁻ + BHCl → BH⁺ + Cl + 2 e⁻", "ωB97M-V": 14.14, "PBE0-D3(BJ)": 14.3, "r²SCAN-D4": 14.33, "B2GP-PLYP-D3(BJ)": 14.01, "CCSD(T)": 14.06}, {"member": "e⁻ + AlHCl → AlH⁺ + Cl + 2 e⁻", "ωB97M-V": 11.73, "PBE0-D3(BJ)": 11.89, "r²SCAN-D4": 12.0, "B2GP-PLYP-D3(BJ)": 11.76, "CCSD(T)": 11.88}, {"member": "e⁻ + GaHCl → GaH⁺ + Cl + 2 e⁻", "ωB97M-V": 11.32, "PBE0-D3(BJ)": 11.37, "r²SCAN-D4": 11.53, "B2GP-PLYP-D3(BJ)": 11.29, "CCSD(T)": 11.33}, {"member": "e⁻ + InHCl → InH⁺ + Cl + 2 e⁻", "ωB97M-V": 10.74, "PBE0-D3(BJ)": 10.7, "r²SCAN-D4": 10.81, "B2GP-PLYP-D3(BJ)": 10.6, "CCSD(T)": 10.65}, {"member": "e⁻ + CHCl → CH⁺ + Cl + 2 e⁻", "note": "It's within the check. The methods disagree on the spin of CHCl: the triplet is lower in PBE0-D3(BJ), by up to 0.04 eV. The relaxed CHCl is taken as the singlet in every method. In the reference determinant of CCSD(T), CHCl is a mixture of spins (⟨S²⟩ is 0.42, against 0.00 for a pure singlet), which makes CCSD(T) less sure.", "ωB97M-V": 14.77, "PBE0-D3(BJ)": 15.11, "r²SCAN-D4": 15.27, "B2GP-PLYP-D3(BJ)": 14.7, "CCSD(T)": 14.53}, {"member": "e⁻ + SiHCl → SiH⁺ + Cl + 2 e⁻", "ωB97M-V": 12.24, "PBE0-D3(BJ)": 12.46, "r²SCAN-D4": 12.61, "B2GP-PLYP-D3(BJ)": 12.22, "CCSD(T)": 12.3}, {"member": "e⁻ + GeHCl → GeH⁺ + Cl + 2 e⁻", "ωB97M-V": 11.71, "PBE0-D3(BJ)": 11.88, "r²SCAN-D4": 12.07, "B2GP-PLYP-D3(BJ)": 11.73, "CCSD(T)": 11.75}, {"member": "e⁻ + SnHCl → SnH⁺ + Cl + 2 e⁻", "ωB97M-V": 11.11, "PBE0-D3(BJ)": 11.2, "r²SCAN-D4": 11.35, "B2GP-PLYP-D3(BJ)": 11.09, "CCSD(T)": 11.11}, {"member": "e⁻ + NHCl → NH⁺ + Cl + 2 e⁻", "note": "The methods disagree on the spin of NH⁺: the quartet is lower in PBE0-D3(BJ) and r²SCAN-D4, by up to 0.21 eV. The relaxed NH⁺ is taken as the doublet in every method. In the reference determinant of CCSD(T), NH⁺ is a mixture of spins (⟨S²⟩ is 1.07, against 0.75 for a pure doublet), which makes CCSD(T) less sure.", "ωB97M-V": 16.13, "PBE0-D3(BJ)": 16.45, "r²SCAN-D4": 16.4, "B2GP-PLYP-D3(BJ)": 16.04, "CCSD(T)": 16.06}, {"member": "e⁻ + PHCl → PH⁺ + Cl + 2 e⁻", "ωB97M-V": 13.37, "PBE0-D3(BJ)": 13.63, "r²SCAN-D4": 13.77, "B2GP-PLYP-D3(BJ)": 13.3, "CCSD(T)": 13.36}, {"member": "e⁻ + SbHCl → SbH⁺ + Cl + 2 e⁻", "ωB97M-V": 11.74, "PBE0-D3(BJ)": 11.88, "r²SCAN-D4": 12.02, "B2GP-PLYP-D3(BJ)": 11.67, "CCSD(T)": 11.68}, {"member": "e⁻ + HOCl → OH⁺ + Cl + 2 e⁻", "ωB97M-V": 15.35, "PBE0-D3(BJ)": 15.27, "r²SCAN-D4": 15.28, "B2GP-PLYP-D3(BJ)": 15.13, "CCSD(T)": 15.22}, {"member": "e⁻ + SeHCl → SeH⁺ + Cl + 2 e⁻", "ωB97M-V": 12.27, "PBE0-D3(BJ)": 12.33, "r²SCAN-D4": 12.35, "B2GP-PLYP-D3(BJ)": 12.13, "CCSD(T)": 12.2}, {"member": "e⁻ + TeHCl → TeH⁺ + Cl + 2 e⁻", "ωB97M-V": 11.53, "PBE0-D3(BJ)": 11.57, "r²SCAN-D4": 11.54, "B2GP-PLYP-D3(BJ)": 11.39, "CCSD(T)": 11.44}], "agreement": {"margin": 0.05, "all methods": {"on_each_member's_sign": {"agree": 28, "disagree": 0}, "on_each_pair's_order": {"agree": 329, "disagree": 13, "too_close_to_tell": 36}}, "PBE0-D3(BJ) against ωB97M-V": {"on_each_member's_sign": {"agree": 28, "disagree": 0}, "on_each_pair's_order": {"agree": 346, "disagree": 4, "too_close_to_tell": 28}, "mean_difference": 0.0982, "mean_absolute_difference_as_percent_of_the_mean_size": 0.9, "mean_absolute_difference_in_changes_between_members_as_percent_of_their_mean_size": 9.4}, "r²SCAN-D4 against ωB97M-V": {"on_each_member's_sign": {"agree": 28, "disagree": 0}, "on_each_pair's_order": {"agree": 340, "disagree": 8, "too_close_to_tell": 30}, "mean_difference": 0.235, "mean_absolute_difference_as_percent_of_the_mean_size": 2.0, "mean_absolute_difference_in_changes_between_members_as_percent_of_their_mean_size": 12.3}, "B2GP-PLYP-D3(BJ) against ωB97M-V": {"on_each_member's_sign": {"agree": 28, "disagree": 0}, "on_each_pair's_order": {"agree": 351, "disagree": 3, "too_close_to_tell": 24}, "mean_difference": -0.0354, "mean_absolute_difference_as_percent_of_the_mean_size": 0.5, "mean_absolute_difference_in_changes_between_members_as_percent_of_their_mean_size": 7.1}, "CCSD(T) against ωB97M-V": {"on_each_member's_sign": {"agree": 28, "disagree": 0}, "on_each_pair's_order": {"agree": 348, "disagree": 4, "too_close_to_tell": 26}, "mean_difference": -0.00893, "mean_absolute_difference_as_percent_of_the_mean_size": 0.6, "mean_absolute_difference_in_changes_between_members_as_percent_of_their_mean_size": 8.4}}}, {"quantity": "the threshold at 0 K of dissociative attachment, with the electron on what remains, in eV", "methods_and_checks": ["A threshold is the least energy that an electron has to bring for the parts at rest, with no barrier or resonance calculated, and a negative one means that the step gives out energy. Single points in PySCF, in a triple-zeta basis with diffuse functions (quadruple zeta for CCSD(T)), on ωB97X-D3(BJ) structures, with a shared spin–orbit shift and, unless the value is vertical, zero-point energy. A member may never have been made. Each ion has the lowest form that any start reached. Other isomers weren't searched for, and may lie lower. Thresholds of attachment aren't checked against measurements."], "members": [{"member": "e⁻ + MgHCl → MgH⁻ + Cl", "ωB97M-V": 4.11, "PBE0-D3(BJ)": 3.96, "r²SCAN-D4": 4.1, "B2GP-PLYP-D3(BJ)": 4.12, "CCSD(T)": 4.02}, {"member": "e⁻ + TiHCl → TiH⁻ + Cl", "ωB97M-V": 4.23, "PBE0-D3(BJ)": 4.23, "r²SCAN-D4": 4.3, "B2GP-PLYP-D3(BJ)": 4.29, "CCSD(T)": 4.18}, {"member": "e⁻ + ZrHCl → ZrH⁻ + Cl", "note": "In the reference determinant of B2GP-PLYP-D3(BJ), ZrH⁻ is a mixture of spins (⟨S²⟩ is 2.27, against 2.00 for a pure triplet), which makes B2GP-PLYP-D3(BJ) less sure.", "ωB97M-V": 4.51, "PBE0-D3(BJ)": 4.53, "r²SCAN-D4": 4.56, "B2GP-PLYP-D3(BJ)": 4.62, "CCSD(T)": 4.36}, {"member": "e⁻ + HfHCl → HfH⁻ + Cl", "note": "In ωB97M-V, HfHCl is a mixture of spins (⟨S²⟩ is 0.26, against 0.00 for a pure singlet), and no energy is corrected for that.", "ωB97M-V": 4.98, "PBE0-D3(BJ)": 4.8, "r²SCAN-D4": 4.81, "B2GP-PLYP-D3(BJ)": 4.98, "CCSD(T)": 4.82}, {"member": "e⁻ + TaHCl → TaH⁻ + Cl", "note": "The doublet of TaHCl lies too close to its quartet to be sure of its spin.", "ωB97M-V": 4.02, "PBE0-D3(BJ)": 4.14, "r²SCAN-D4": 4.22, "B2GP-PLYP-D3(BJ)": 4.17, "CCSD(T)": 3.92}, {"member": "e⁻ + MoHCl → MoH⁻ + Cl", "note": "The methods disagree on the spin of MoH⁻: the septet is lower in PBE0-D3(BJ) and r²SCAN-D4, by up to 0.05 eV. The relaxed MoH⁻ is taken as the quintet in every method. In the reference determinant of CCSD(T), MoH⁻ is a mixture of spins (⟨S²⟩ is 6.57, against 6.00 for a pure quintet), which makes CCSD(T) and B2GP-PLYP-D3(BJ) less sure.", "ωB97M-V": 3.43, "PBE0-D3(BJ)": 3.5, "r²SCAN-D4": 3.55, "B2GP-PLYP-D3(BJ)": 3.51, "CCSD(T)": 3.28}, {"member": "e⁻ + WHCl → WH⁻ + Cl", "note": "In the reference determinant of B2GP-PLYP-D3(BJ), WH⁻ is a mixture of spins (⟨S²⟩ is 6.48, against 6.00 for a pure quintet), which makes B2GP-PLYP-D3(BJ) less sure.", "ωB97M-V": 3.46, "PBE0-D3(BJ)": 3.57, "r²SCAN-D4": 3.65, "B2GP-PLYP-D3(BJ)": 3.59, "CCSD(T)": 3.28}, {"member": "e⁻ + RuHCl → RuH⁻ + Cl", "note": "The methods disagree on the spin of RuHCl: the triplet is lower in ωB97M-V, by up to 0.05 eV. The relaxed RuHCl is taken as the quintet in every method. In ωB97M-V, RuH⁻ is a mixture of spins (⟨S²⟩ is 2.32, against 2.00 for a pure triplet), and no energy is corrected for that.", "ωB97M-V": 2.79, "PBE0-D3(BJ)": 2.89, "r²SCAN-D4": 2.92, "B2GP-PLYP-D3(BJ)": 2.93, "CCSD(T)": 2.79}, {"member": "e⁻ + CoHCl → CoH⁻ + Cl", "note": "The methods disagree on the spin of CoH⁻: the doublet is lower in B2GP-PLYP-D3(BJ), by up to 0.23 eV. The relaxed CoH⁻ is taken as the quartet in every method.", "ωB97M-V": 3.43, "PBE0-D3(BJ)": 3.39, "r²SCAN-D4": 3.21, "B2GP-PLYP-D3(BJ)": 3.76, "CCSD(T)": 3.46}, {"member": "e⁻ + RhHCl → RhH⁻ + Cl", "note": "In the reference determinant of CCSD(T), RhH⁻ is a mixture of spins (⟨S²⟩ is 1.13, against 0.75 for a pure doublet), which makes CCSD(T) and B2GP-PLYP-D3(BJ) less sure.", "ωB97M-V": 2.43, "PBE0-D3(BJ)": 2.37, "r²SCAN-D4": 2.39, "B2GP-PLYP-D3(BJ)": 2.54, "CCSD(T)": 2.24}, {"member": "e⁻ + IrHCl → IrH⁻ + Cl", "note": "ωB97M-V is 0.37 eV from CCSD(T) for this value, so the main value is unsure. In the reference determinant of B2GP-PLYP-D3(BJ), IrH⁻ is a mixture of spins (⟨S²⟩ is 1.06, against 0.75 for a pure doublet), which makes B2GP-PLYP-D3(BJ) less sure.", "ωB97M-V": 2.27, "PBE0-D3(BJ)": 2.19, "r²SCAN-D4": 2.18, "B2GP-PLYP-D3(BJ)": 2.16, "CCSD(T)": 1.9}, {"member": "e⁻ + NiHCl → NiH⁻ + Cl", "note": "The methods disagree on the spin of NiH⁻: the singlet is lower in B2GP-PLYP-D3(BJ), by up to 0.58 eV. The relaxed NiH⁻ is taken as the triplet in every method.", "ωB97M-V": 3.04, "PBE0-D3(BJ)": 3.01, "r²SCAN-D4": 3.09, "B2GP-PLYP-D3(BJ)": 3.39, "CCSD(T)": 2.94}, {"member": "e⁻ + CuHCl → CuH⁻ + Cl", "ωB97M-V": 2.18, "PBE0-D3(BJ)": 2.08, "r²SCAN-D4": 2.1, "B2GP-PLYP-D3(BJ)": 1.52, "CCSD(T)": 1.98}, {"member": "e⁻ + ZnHCl → ZnH⁻ + Cl", "ωB97M-V": 3.82, "PBE0-D3(BJ)": 3.79, "r²SCAN-D4": 3.87, "B2GP-PLYP-D3(BJ)": 3.85, "CCSD(T)": 3.85}, {"member": "e⁻ + BHCl → BH⁻ + Cl", "ωB97M-V": 4.26, "PBE0-D3(BJ)": 4.39, "r²SCAN-D4": 4.45, "B2GP-PLYP-D3(BJ)": 4.35, "CCSD(T)": 4.18}, {"member": "e⁻ + AlHCl → AlH⁻ + Cl", "ωB97M-V": 3.47, "PBE0-D3(BJ)": 3.44, "r²SCAN-D4": 3.57, "B2GP-PLYP-D3(BJ)": 3.54, "CCSD(T)": 3.39}, {"member": "e⁻ + GaHCl → GaH⁻ + Cl", "ωB97M-V": 2.82, "PBE0-D3(BJ)": 2.81, "r²SCAN-D4": 2.88, "B2GP-PLYP-D3(BJ)": 2.86, "CCSD(T)": 2.73}, {"member": "e⁻ + InHCl → InH⁻ + Cl", "ωB97M-V": 2.45, "PBE0-D3(BJ)": 2.4, "r²SCAN-D4": 2.48, "B2GP-PLYP-D3(BJ)": 2.41, "CCSD(T)": 2.32}, {"member": "e⁻ + CHCl → CH⁻ + Cl", "note": "The methods disagree on the spin of CHCl: the triplet is lower in PBE0-D3(BJ), by up to 0.04 eV. The relaxed CHCl is taken as the singlet in every method. In the reference determinant of CCSD(T), CHCl is a mixture of spins (⟨S²⟩ is 0.42, against 0.00 for a pure singlet), which makes CCSD(T) less sure.", "ωB97M-V": 2.86, "PBE0-D3(BJ)": 2.73, "r²SCAN-D4": 2.79, "B2GP-PLYP-D3(BJ)": 2.73, "CCSD(T)": 2.75}, {"member": "e⁻ + SiHCl → SiH⁻ + Cl", "ωB97M-V": 3.38, "PBE0-D3(BJ)": 3.04, "r²SCAN-D4": 2.94, "B2GP-PLYP-D3(BJ)": 3.21, "CCSD(T)": 3.13}, {"member": "e⁻ + GeHCl → GeH⁻ + Cl", "ωB97M-V": 2.97, "PBE0-D3(BJ)": 2.82, "r²SCAN-D4": 2.72, "B2GP-PLYP-D3(BJ)": 2.92, "CCSD(T)": 2.82}, {"member": "e⁻ + SnHCl → SnH⁻ + Cl", "ωB97M-V": 2.76, "PBE0-D3(BJ)": 2.63, "r²SCAN-D4": 2.56, "B2GP-PLYP-D3(BJ)": 2.74, "CCSD(T)": 2.63}, {"member": "e⁻ + NHCl → NH⁻ + Cl", "ωB97M-V": 2.38, "PBE0-D3(BJ)": 2.52, "r²SCAN-D4": 2.47, "B2GP-PLYP-D3(BJ)": 2.28, "CCSD(T)": 2.26}, {"member": "e⁻ + PHCl → PH⁻ + Cl", "ωB97M-V": 2.39, "PBE0-D3(BJ)": 2.42, "r²SCAN-D4": 2.4, "B2GP-PLYP-D3(BJ)": 2.34, "CCSD(T)": 2.26}, {"member": "e⁻ + SbHCl → SbH⁻ + Cl", "ωB97M-V": 1.9, "PBE0-D3(BJ)": 1.93, "r²SCAN-D4": 1.95, "B2GP-PLYP-D3(BJ)": 1.92, "CCSD(T)": 1.83}, {"member": "e⁻ + HOCl → OH⁻ + Cl", "ωB97M-V": 0.67, "PBE0-D3(BJ)": 0.74, "r²SCAN-D4": 0.67, "B2GP-PLYP-D3(BJ)": 0.46, "CCSD(T)": 0.52}, {"member": "e⁻ + SeHCl → SeH⁻ + Cl", "ωB97M-V": 0.42, "PBE0-D3(BJ)": 0.47, "r²SCAN-D4": 0.41, "B2GP-PLYP-D3(BJ)": 0.35, "CCSD(T)": 0.33}, {"member": "e⁻ + TeHCl → TeH⁻ + Cl", "ωB97M-V": 0.49, "PBE0-D3(BJ)": 0.53, "r²SCAN-D4": 0.5, "B2GP-PLYP-D3(BJ)": 0.47, "CCSD(T)": 0.44}], "agreement": {"margin": 0.05, "all methods": {"on_each_member's_sign": {"agree": 28, "disagree": 0}, "on_each_pair's_order": {"agree": 349, "disagree": 17, "too_close_to_tell": 12}}, "PBE0-D3(BJ) against ωB97M-V": {"on_each_member's_sign": {"agree": 28, "disagree": 0}, "on_each_pair's_order": {"agree": 355, "disagree": 4, "too_close_to_tell": 19}, "mean_difference": -0.0214, "mean_absolute_difference_as_percent_of_the_mean_size": 3.0, "mean_absolute_difference_in_changes_between_members_as_percent_of_their_mean_size": 9.7}, "r²SCAN-D4 against ωB97M-V": {"on_each_member's_sign": {"agree": 28, "disagree": 0}, "on_each_pair's_order": {"agree": 354, "disagree": 6, "too_close_to_tell": 18}, "mean_difference": -0.00643, "mean_absolute_difference_as_percent_of_the_mean_size": 3.6, "mean_absolute_difference_in_changes_between_members_as_percent_of_their_mean_size": 12.4}, "B2GP-PLYP-D3(BJ) against ωB97M-V": {"on_each_member's_sign": {"agree": 28, "disagree": 0}, "on_each_pair's_order": {"agree": 355, "disagree": 3, "too_close_to_tell": 20}, "mean_difference": 0.00321, "mean_absolute_difference_as_percent_of_the_mean_size": 4.1, "mean_absolute_difference_in_changes_between_members_as_percent_of_their_mean_size": 14.4}, "CCSD(T) against ωB97M-V": {"on_each_member's_sign": {"agree": 28, "disagree": 0}, "on_each_pair's_order": {"agree": 359, "disagree": 1, "too_close_to_tell": 18}, "mean_difference": -0.118, "mean_absolute_difference_as_percent_of_the_mean_size": 4.2, "mean_absolute_difference_in_changes_between_members_as_percent_of_their_mean_size": 6.8}}}]}